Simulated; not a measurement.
{"formula": "Tl6SI4", "space_group": "P4/mnc", "property": "an insulator's quasiparticle gap, as photoemission measures it", "method": {"name": "a repeat of G₀W₀, starting from the crystal as relaxed in r²SCAN+rVV10", "program": "VASP 6.6.1", "settings": {"start": "r²SCAN"}, "as_run": ["VASP couldn't repeat G₀W₀ from r²SCAN. Its runs for the basis gave no result. GW on this cell needed more memory than we give it."], "the_first_calculation_in_general": "One step of many-body perturbation theory corrects a starting functional's band edges for screened exchange and correlation. Excitons, phonons and spin–orbit coupling, which usually lower absorption edges, are left out. Started from r²SCAN it averaged 0.1 eV above 24 simple solids' measured gaps, and started from HSE06 0.3, scattering by 0.2. From r²SCAN, shallow filled d levels left gaps too narrow, by 1.4 eV in CuCl and 0.5 in ZnO, probably partly because our basis is incomplete. Our DFT code calculates the quasiparticle levels. Our own scripts extrapolate them in plane waves and k-points, interpolate the corrections onto the crystal's denser bands, and for heavy atoms may estimate spin–orbit coupling from its effect in r²SCAN."}, "values": {}, "structure": {"cell": {"a": 9.123, "c": 9.635}, "sites": [["Tl", "4e", 0, 0, 0.2999], ["Tl", "8h", 0.1086, 0.3106, 0], ["S", "2a", 0, 0, 0], ["I", "8g", 0.1623, 0.6623, 0.25]], "relaxed_in": "r²SCAN+rVV10", "starting_structure": "a measured one from the Crystallography Open Database"}, "notes_on_the_results": {"notes": ["VASP couldn't repeat G₀W₀ from r²SCAN. Its runs for the basis gave no result. GW on this cell needed more memory than we give it.", "On its main run's k-points VASP gives 2.18 eV and our DFT code 2.19. VASP's figure is set aside, since the two codes' PAW files differ in so small a basis."]}, "run_times": {"this_calculation": ["VASP, G₀W₀@r²SCAN quasiparticle energies with their ground state, 2 runs (22 atoms, 1 k-point): 29 min (2,220 bands, 105 eV screening cutoff) and 49 min (2,040 bands, 100 eV screening cutoff) on 60 vCPUs.", "VASP, G₀W₀@r²SCAN quasiparticle energies with their ground state, out of memory (22 atoms, 1 k-point, 165 eV screening cutoff): 13 min on 60 vCPUs (Intel Xeon).", "Together these used 91 vCPU-hours."]}}